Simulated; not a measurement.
{"formula": "YZrPt6", "space_group": "P4/mmm", "property": "orbital make-up of the electronic states", "method": {"name": "r²SCAN, with Löwdin's projections of the states", "program": "our DFT code", "known_error": "In our tests on 61 crystals, our DFT code and VASP agreed within 0.05 eV on a centre and 1 point on a share nine times in ten, but another choice of orbitals often changes a share by 10 to 60% of itself, and typically moves a centre by 0.1 eV, or by 0.3 for an early metal's d and 0.7 for a metal's p."}, "notes": ["Our DFT code projects the states on free atoms' orbitals, made orthogonal by Löwdin's method, and our own script averages over energy, so counts and shares are approximate.", "A shell's centre is the mean energy of the middle 80% of its filled states, over all its element's atoms, and its marks are the means around their 10% and 90% points. Its count includes its share of the bonds, so a formally empty shell has one too.", "Energies are from the Fermi level, and states are counted down to −12 eV, or −17 for Y 4d and Zr 4d. A shell may have gaps between its marks, so its centre is a mean and needn't be a level. Weight in a distant band can pull a mark far out, and the centre too.", "Densities of states are of both spins, and are converged to about 5%, except beside narrow peaks and in dips. Those at the Fermi level are averaged over about 0.1 eV, so beside a steep edge they take in its tail.", "The rest of the states lies in shells that aren't named, such as most elements' outer s, or in no orbital, as between the atoms. Most metals' empty p shells aren't projected on, so their neighbours' counts and shares take in part of that weight.", "The d shell of Y is wide enough to take in part of the neighbours' states, so its weight in the filled states and at the Fermi level can be too high.", "These states are calculated without spin–orbit coupling, which would split Pt 5d."], "values": {"filled_shells": {"Y 4d": {"electrons_per_atom": 2.2, "centre_eV": -3.44, "lower_mark_eV": -5.8, "upper_mark_eV": -0.8}, "Zr 4d": {"electrons_per_atom": 2.9, "centre_eV": -3.66, "lower_mark_eV": -6.0, "upper_mark_eV": -0.8}, "Pt 5d": {"electrons_per_atom": 9.0, "centre_eV": -3.31, "lower_mark_eV": -5.4, "upper_mark_eV": -1.1}}, "states_at_the_fermi_level_per_eV_per_atom": 0.4, "mean_states_per_eV_per_atom_in_ranges_from_the_fermi_level": {"−1.5 to 0 eV": 0.78, "−0.3 to 0 eV": 0.67, "0 to 0.3 eV": 0.28, "0 to 1.5 eV": 0.12}, "shares_at_the_fermi_level_percent": {"Pt 5d": 82, "Zr 4d": 4, "Y 4d": 3, "the rest": 11}, "states_at_the_fermi_level_per_eV_per_atom_of_its_element": {"Y 4d": 0.095, "Zr 4d": 0.12, "Pt 5d": 0.44}}, "structure": {"cell": {"a": 4.057, "c": 8.121}, "sites": [["Y", "1a", 0, 0, 0], ["Zr", "1b", 0, 0, 0.5], ["Pt", "1c", 0.5, 0.5, 0], ["Pt", "1d", 0.5, 0.5, 0.5], ["Pt", "4i", 0, 0.5, 0.2586]], "relaxed_in": "r²SCAN", "starting_structure": "a calculated one from the Alexandria database"}, "ground_state": {"method": "r²SCAN", "program": "our DFT code", "energy_above_hull_meV_per_atom": 0, "magnetic_order": "none"}, "notes_on_the_results": {"notes": ["Within 1.5 eV of the Fermi level the density of states, per eV and atom and averaged over about 0.1 eV, is highest (0.97) at −1.40 eV. Within 1.5 eV of the Fermi level it is lowest (0.023) at +0.90 eV."]}, "run_times": {"this_property": ["Our DFT code, r²SCAN single point with density of states (8 atoms, 405 k-points, 2,048-point k-mesh for the density of states): 15 s on 16 vCPUs (AMD EPYC)."]}}